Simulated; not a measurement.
{"formula": "Bi3InSn2Se8", "space_group": "C2/m", "property": "phonon spectrum", "method": {"name": "harmonic phonons by finite displacements in r²SCAN+rVV10", "program": "The DFT code for the forces and phonopy 4.13 for the interpolation, with our own scripts for the force constants and sums", "known_error": "In our tests of r²SCAN on insulators without moments, the highest optical frequency at Γ, without any longitudinal shift, was typically 1.3% from the measured one (91 crystals) and the entropy at 298 K 1.2% (62), with nine in ten within about 6 and 4%, but one soft polar mode was 30% too low."}, "notes": ["The force constants are from frozen waves at 6 distinct wavevectors, on a superlattice that is at least 8 Å across.", "The LO–TO splitting is from Born charges and ε∞ found by perturbation theory with r²SCAN.", "The optical frequencies at Γ are without the shift of the longitudinal modes.", "The sums over the modes are given whether or not the crystal survives to each temperature, and leave out anharmonicity and thermal expansion.", "An instability between the calculated wavevectors could be missed, as could a weak one to a uniform strain.", "The Debye temperature is that of a Debye spectrum with the same mean frequency, and can lie far from the usual one, which rests on the sound waves.", "The dispersion's lines are in the reciprocal axes of the conventional cell, and run from Γ up to the wave that doubles the primitive cell. A point with * is interpolated, which is least sure for the lowest branches, and can make a real mode imaginary. At ζ = 0 the longitudinal modes have their shift for that direction. On a superlattice under 10 Å across, a low mode with * can be off by half or more, as one was in our test of HfVGe. Here the interpolation may well make the lowest modes too soft.", "Wavevectors q are in the reciprocal axes of the conventional cell.", "The vibrations are calculated without spin–orbit coupling, which can shift them with such heavy atoms.", "The remaining notes are on the crystal's structure and ground state.", "Without spin–orbit coupling, the gap in r²SCAN+rVV10 of a compound of Pb, Bi or Po can be far wider than the real one, as it is in PbTe and Bi₂Te₃.", "With spin–orbit coupling a gap in r²SCAN+rVV10 is usually too narrow, so it needn't be nearer the real one than the gap without."], "caution": "Some of these results are doubtful; see the notes after them.", "values": {"has_imaginary_modes": false, "highest_frequency_cm-1": 198, "optical_frequencies_at_gamma_cm-1": [23, 27, 38, 44, 47, 48, 52, 53, 58, 61, 62, 71, 79, 82, 83, 91, 99, 102, 102, 105, 119, 122, 122, 127, 131, 134, 134, 137, 144, 149, 155, 158, 160, 170, 171, 174, 179, 184, 186], "highest_longitudinal_frequency_at_gamma_cm-1": 198, "frequencies_at_zone_boundary_cm-1": {"q = (0, 0, 1/2)": [15, 17, 17, 21, 28, 31, 39, 44, 52, 52, 57, 58, 62, 67, 72, 76, 82, 91, 92, 100, 100, 105, 106, 119, 122, 122, 127, 130, 134, 134, 137, 149, 155, 156, 160, 164, 170, 171, 174, 184, 186, 197], "q = (1, 0, 0)": [23, 30, 34, 36, 36, 38, 41, 42, 48, 48, 53, 54, 65, 67, 69, 76, 80, 84, 93, 94, 96, 101, 120, 120, 125, 126, 127, 134, 135, 138, 140, 146, 147, 148, 163, 167, 173, 173, 179, 184, 187, 192], "q = (1, 0, 1/2)": [24, 27, 34, 36, 36, 38, 41, 42, 47, 49, 53, 54, 58, 67, 74, 80, 84, 85, 89, 91, 94, 106, 120, 121, 125, 125, 126, 132, 138, 140, 140, 142, 147, 152, 163, 164, 171, 176, 185, 185, 186, 186], "q = (1/2, 1/2, 1/2)": [39, 42, 43, 45, 47, 50, 52, 56, 59, 60, 61, 70, 71, 74, 82, 88, 91, 95, 97, 100, 103, 107, 112, 117, 126, 128, 129, 136, 138, 140, 144, 146, 148, 152, 154, 160, 160, 161, 168, 171, 173, 182], "q = (1/2, 1/2, 0)": [41, 44, 44, 44, 46, 49, 53, 56, 59, 61, 62, 68, 72, 76, 78, 88, 89, 94, 98, 101, 103, 108, 113, 115, 126, 129, 131, 135, 137, 139, 144, 144, 149, 154, 155, 159, 160, 161, 169, 171, 172, 182]}, "dispersion_cm-1": {"(ζ, 0, 0)": {"ζ = 0": [0, 0, 0, 23, 27, 38, 44, 47, 48, 53, 54, 58, 62, 62, 71, 82, 83, 85, 96, 99, 102, 105, 109, 119, 122, 126, 127, 131, 134, 137, 139, 149, 153, 155, 160, 169, 170, 174, 177, 184, 186, 187], "ζ = 1/2*": [19, 25, 25, 32, 36, 37, 40, 44, 46, 51, 56, 58, 59, 62, 67, 78, 89, 90, 95, 96, 100, 106, 112, 116, 121, 125, 128, 135, 136, 136, 137, 147, 149, 152, 164, 165, 170, 176, 178, 182, 187, 192], "ζ = 1": [23, 30, 34, 36, 36, 38, 41, 42, 48, 48, 53, 54, 65, 67, 69, 76, 80, 84, 93, 94, 96, 101, 120, 120, 125, 126, 127, 134, 135, 138, 140, 146, 147, 148, 163, 167, 173, 173, 179, 184, 187, 192]}, "(0, ζ, 0)": {"ζ = 0": [0, 0, 0, 23, 27, 38, 44, 47, 48, 52, 53, 58, 61, 63, 71, 79, 83, 91, 98, 99, 102, 102, 119, 122, 122, 127, 131, 134, 135, 136, 144, 149, 155, 158, 160, 170, 171, 172, 174, 179, 184, 186], "ζ = 1/2*": [41, 42, 44, 45, 48, 51, 52, 55, 60, 61, 62, 69, 70, 77, 78, 86, 88, 98, 100, 102, 105, 108, 114, 119, 120, 127, 130, 130, 135, 142, 143, 145, 147, 151, 157, 158, 160, 165, 170, 170, 174, 182], "ζ = 1": [23, 30, 34, 36, 36, 38, 41, 42, 48, 48, 53, 54, 65, 67, 69, 76, 80, 84, 93, 94, 96, 101, 120, 120, 125, 126, 127, 134, 135, 138, 140, 146, 147, 148, 163, 167, 173, 173, 179, 184, 187, 192]}, "(0, 0, ζ)": {"ζ = 0": [0, 0, 0, 23, 28, 38, 44, 47, 48, 52, 53, 58, 62, 69, 71, 82, 83, 88, 91, 99, 102, 102, 105, 119, 122, 122, 127, 131, 134, 135, 137, 149, 155, 156, 160, 166, 170, 171, 174, 184, 185, 198], "ζ = 1/4*": [9, 10, 16, 22, 26, 38, 41, 44, 50, 52, 55, 58, 62, 69, 71, 78, 82, 90, 91, 99, 101, 104, 105, 119, 122, 122, 127, 130, 134, 134, 137, 149, 155, 156, 160, 165, 170, 171, 174, 184, 185, 198], "ζ = 1/2": [15, 17, 17, 21, 28, 31, 39, 44, 52, 52, 57, 58, 62, 67, 72, 76, 82, 91, 92, 100, 100, 105, 106, 119, 122, 122, 127, 130, 134, 134, 137, 149, 155, 156, 160, 164, 170, 171, 174, 184, 186, 197]}}, "density_of_states": {"bin_width_cm-1": 10, "percent_of_modes": [0, 1, 2, 5, 8, 8, 6, 6, 4, 5, 6, 5, 8, 9, 7, 6, 6, 5, 3, 0]}, "mean_frequency_cm-1": 105, "mean_frequency_by_element_cm-1": {"Bi": 74, "In": 101, "Sn": 84, "Se": 123}, "debye_temperature_of_the_mean_frequency_K": 202, "widest_gap_cm-1": 0, "zero_point_energy_meV_per_atom": 19.6, "vibrational_free_energy_meV_per_atom": {"50 K": 18, "100 K": 10, "200 K": -20, "298 K": -62, "600 K": -234, "1000 K": -522}, "vibrational_entropy_J_per_K_mol_atoms": {"50 K": 8.9, "100 K": 20.5, "200 K": 35.9, "298 K": 45.5, "600 K": 62.7, "1000 K": 75.4}, "isochoric_heat_capacity_J_per_K_mol_atoms": {"50 K": 12.9, "100 K": 20.2, "200 K": 23.6, "298 K": 24.3, "600 K": 24.8, "1000 K": 24.9}, "isochoric_specific_heat_at_298_K_J_per_g_K": 0.211, "mean_on_site_force_constant_N_per_m": {"Bi": 88, "In": 85, "Sn": 65, "Se": 78}, "rms_displacement_along_one_axis_at_298_K_Å": null, "rms_displacement_along_one_axis_at_0_K_Å": null, "rms_displacement_by_axis_at_298_K_Å": null}, "structure": {"cell": {"a": 13.636, "b": 4.123, "c": 15.429, "beta": 114.09}, "sites": [["Bi", "2a", 0, 0, 0], ["Bi", "4i", 0.3495, 0, 0.1396], ["In", "2d", 0, 0.5, 0.5], ["Sn", "4i", 0.2819, 0, 0.6428], ["Se", "4i", 0.0028, 0, 0.1918], ["Se", "4i", 0.1184, 0, 0.4648], ["Se", "4i", 0.3354, 0, 0.9365], ["Se", "4i", 0.3397, 0, 0.3209]], "relaxed_in": "r²SCAN+rVV10", "starting_structure": "a calculated one from the Open Quantum Materials Database"}, "ground_state": {"method": "r²SCAN+rVV10", "program": "dft", "energy_above_hull_meV_per_atom": 8, "magnetic_order": "none"}, "notes_on_the_results": {"notes": ["No mode is imaginary at the wavevectors that were calculated. Between them the interpolation dips to 19i cm⁻¹ in a few modes, which is probably its own error.", "The zone's boundary is listed only where a wave doubles the cell. The softest mode there has 68% of its kinetic energy on Bi and 32% on Se, and moves the atoms mostly along b.", "The spectrum has no gap wider than 6 cm⁻¹.", "The displacements are unsettled and may be far off, and the sums at 50 to 200 K are less sure than the rest, since they rest on the longest waves, which the interpolation makes too soft.", "The remaining notes are on the crystal's structure and ground state.", "Spin–orbit coupling takes the ground state's density of states at the Fermi level from 0.00 to 0.03 per eV per atom."]}, "run_times": {"this_property": ["r²SCAN+rVV10 single point, 126 runs: from 24 s (14 atoms, 168 k-points) to 2.6 min (28 atoms, 84 k-points) on 16 vCPUs (AMD EPYC), summing to 3.2 h.", "r²SCAN DFPT permittivity and Born charges with their ground state (14 atoms, 135 k-points, 270-point k-mesh for the density and further k-points of its own for the field's response): 10 s on one H100 GPU.", "phonopy, phonon spectrum and thermal properties from given force constants (14 atoms): 5 s on 4 vCPUs (AMD EPYC).", "phonopy, phonon density of states from given force constants (14 atoms): 3 s on 4 vCPUs (AMD EPYC).", "phonopy, phonon dispersion from given force constants (14 atoms): 1 s on 4 vCPUs (AMD EPYC).", "Together these used 51 vCPU-hours and 10 s of an H100."]}}